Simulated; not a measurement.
{"formula": "V3O5F", "space_group": "Pc", "property": "magnetic ground state among collinear orders", "method": {"name": "r²SCAN+U (U = 1 eV on V)", "program": "dft", "known_error": "On oxides and halides with a U in our tests, it told rightly whether a magnet has a net moment or is an antiferromagnet in 158 of 184, missed measured ordered moments by 0.3 μB on average, and gave an order to 10 of 11 that really have none. Its competing phases and elements may have used any of our builds. Put on one zero, their energies agreed within 0.13 meV per atom in nine of ten, but about one magnetic run in fifty ended in another state."}, "notes": ["The moments are spins alone, and a site's is that within a sphere whose radius is about 0.4 of its atom's shortest bond.", "A label such as V1 counts that element's sites, in the structure's order.", "In our tests on oxides, the gap in r²SCAN with a U missed measured ones by 0.5 eV on average, and was about as often too wide as too narrow."], "caution": "Some of these results are doubtful; see the notes after them.", "values": {"magnetic_order": "ferromagnetic", "kind_of_order_is_decided_in_this_method": true, "net_moment_μB_per_formula_unit": 4.0, "magnetisation_T": 0.51, "site_moments_μB": {"V1": 0.81, "V2": 1.45, "V3": 0.96, "O1": -0.08, "O2": -0.06, "O3": -0.04, "O4": -0.07, "O5": -0.04}, "list_of_orders": [{"order": "parallel spins", "energy_meV_per_magnetic_atom": 0}, {"order": "spins opposed in none of the V1–V3 pairs at 2.90 Å, all of the V1–V2 pairs at 2.95 Å, none at 3.37 Å, none of the V2–V3 pairs at 3.43 Å, none of the V1–V2 pairs at 3.55 Å, all of the V1–V3 pairs at 3.56 Å and none of the V1–V2 pairs at 3.59 Å", "energy_meV_per_magnetic_atom": 11.3}, {"order": "spins opposed in none of the V1–V3 pairs at 2.90 Å, all of the V1–V2 pairs at 2.95 Å, none at 3.37 Å, half of the V2–V3 pairs at 3.43 Å, none of the V1–V2 pairs at 3.55 Å, all of the V1–V3 pairs at 3.56 Å and all of the V1–V2 pairs at 3.59 Å", "energy_meV_per_magnetic_atom": 16.3}, {"order": "spins opposed in all of the V1–V3 pairs at 2.90 Å, none of the V1–V2 pairs at 2.95 Å, all at 3.37 Å, none of the V2–V3 pairs at 3.43 Å, all of the V1–V2 pairs at 3.55 Å, none of the V1–V3 pairs at 3.56 Å and all of the V1–V2 pairs at 3.59 Å", "energy_meV_per_magnetic_atom": 19.6}]}, "structure": {"cell": {"a": 4.497, "b": 4.499, "c": 10.104, "beta": 116.05}, "sites": [["V", "2a", 0, 0.2136, 0], ["V", "2a", 0.2883, 0.2563, 0.3237], ["V", "2a", 0.6469, 0.2429, 0.6813], ["O", "2a", 0.2666, 0.0602, 0.4999], ["O", "2a", 0.3225, 0.4492, 0.1597], ["O", "2a", 0.6016, 0.058, 0.8364], ["O", "2a", 0.9147, 0.0395, 0.1591], ["O", "2a", 0.9889, 0.4463, 0.8376], ["F", "2a", 0.6668, 0.4608, 0.5023]], "relaxed_in": "r²SCAN+U (U = 1 eV on V)", "starting_structure": "a calculated one from the Materials Project"}, "ground_state": {"method": "r²SCAN+U", "program": "dft", "energy_above_hull_meV_per_atom": 0}, "notes_on_the_results": {"notes": ["By their coarse meshes of k-points, the list's energies can be several meV off.", "This is the lowest state found from 34 collinear starts. The list's distances and energies, per V, are from rougher runs with fewer k-points, on the structure relaxed from parallel spins. With the two compared states relaxed and with the full k-points, the best other state of short period (spins opposed in all of the V1–V3 pairs at 2.90 Å, all of V1–V2 at 2.95 Å, all at 3.37 Å, none of V2–V3 at 3.43 Å, all of V1–V2 at 3.55 Å, all of V1–V3 at 3.56 Å and all of V1–V2 at 3.59 Å) lies 19.7 meV per V higher. An order that turns over less often, as with two layers up and two down, or unevenly, as with one spin in four, lies closer to parallel spins, at +8.1 meV per V with the full k-points, but isn't counted as the best other state. At least one more order whose period is longer than the shortest in its direction lies closer too, and isn't counted either. The list leaves out further states, from +16.4 up.", "The electrons with a U may settle in several states, and this is the lowest that a search found in this cell."]}}